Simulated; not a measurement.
{"formula": "ThSb", "space_group": "Fm-3m", "property": "relaxed structure and formation energy", "method": {"name": "r²SCAN+rVV10", "program": "our DFT code", "known_error": "On compounds with a large volume per atom in our tests, it missed measured formation enthalpies by 0.06 eV per atom and volumes by 1.7% on average. Its competing phases and elements may have used any of our builds. Put on one zero, their energies agreed within 0.13 meV per atom in nine of ten, but about one magnetic run in fifty ended in another state."}, "notes": ["A learned potential took the relaxation's first steps, and DFT finished it. No distortion of lower symmetry was looked for, except any that an order of spins or orbitals brings, so the crystal may be unstable against one.", "The values with spin–orbit coupling rest on a further run, with no atom moved. All the others leave it out. In our tests on ThN and ThTe, the coupling raised the formation energy by 0.01 eV per atom in our DFT code, but by 0.06 and 0.03 in VASP.", "The hull is built from a list of measured and predicted phases of these elements, in the same method. Most of those were relaxed by a learned potential and then loosely by DFT, which in a few left the potential's cell as it was.", "In our tests the cohesive energies of Th to Cm missed by up to 1 eV per atom.", "The states at the Fermi level are averaged over about 0.1 eV.", "The formation energy is relative to fcc Th and rhombohedral Sb.", "Thorium has no stable isotope, so this crystal is radioactive."], "caution": "Some of these results are doubtful; see the notes after them.", "values": {"formation_energy_eV_per_atom": -1.086, "energy_above_hull_meV_per_atom": 0, "cohesive_energy_eV_per_atom": 5.66, "band_gap_eV": 0.0, "states_at_fermi_level_per_eV_per_atom": 0.73, "unenhanced_sommerfeld_coefficient_mJ_per_K2_per_mol_of_atoms": 1.72, "density_g_per_cm3": 9.18, "volume_Å3_per_atom": 32.01, "magnetic_order": "none", "formation_energy_with_spin_orbit_eV_per_atom": -1.089, "band_gap_with_spin_orbit_eV": 0.0, "states_at_fermi_level_with_spin_orbit_per_eV_per_atom": 0.7, "dimensions_of_bonding": 3, "is_polar": false, "nearest_neighbours_Å": {"Th–Sb": 3.18}, "neighbours": {"Th": "6 Sb at 3.18 Å [octahedron]", "Sb": "6 Th at 3.18 Å [octahedron]"}, "lowest_mixture_of_other_formulas": [{"formula": "Th5Sb4", "space_group": "P6_3/mcm", "share_of_atoms": 0.562, "formation_energy_eV_per_atom": -0.981, "structure_is_by_analogy": true}, {"formula": "Th3Sb4", "space_group": "I-43d", "share_of_atoms": 0.438, "formation_energy_eV_per_atom": -1.115, "structure_is_from": "the Materials Project"}], "energy_above_that_mixture_meV_per_atom": -46}, "measured": ["Measured at an unlisted temperature: a = 6.318 Å (Wyckoff, Crystal Structures, volume 1, 1963; COD 9008745). The relaxed volume is 1.6% larger.", "The measured bulk modulus is 84 GPa, by compression (quoted by Kanchana et al., Acta Crystallographica Section B: Structural Science, Crystal Engineering and Materials, 2014).", "Measured: volume 31.52 Å³/atom (diffraction)."], "structure": {"cell": {"a": 6.351}, "sites": [["Th", "4a", 0, 0, 0], ["Sb", "4b", 0.5, 0.5, 0.5]], "relaxed_in": "r²SCAN+rVV10", "before_relaxation": {"source": "a measured one from the Crystallography Open Database", "space_group": "Fm-3m", "cell": {"a": 6.318}, "sites": [["Th", "4a", 0, 0, 0], ["Sb", "4b", 0.5, 0.5, 0.5]]}}, "notes_on_the_results": {"notes": ["Another structure of this formula, one built by analogy with a form of ZrSb, in space group P2_13, lies 229 meV per atom above the crystal.", "Not all of this formula's structures in our list were calculated, and another may lie nearer to the crystal in energy than the one that is 229 meV per atom higher.", "The relaxed crystal is itself among the listed phases, one from the Materials Project, and the Materials Project or the COD lists a sample in its space group.", "No lower state came from starting with parallel or opposed spins."]}, "run_times": {"relaxation_and_ground_state": ["Our DFT code, r²SCAN+rVV10 single point, 7 runs: from 3 s (2 atoms, 5×5×5 k-mesh, spin-polarised) to 10 s (4 atoms, 512 k-points, spin-polarised, light settings) on 4 vCPUs (AMD EPYC), summing to 39 s.", "Our DFT code, r²SCAN+rVV10 relaxation, 2 runs (2 atoms): 6 s (11×11×11 k-mesh, 4 steps) and 10 s (15×15×15 k-mesh, 3 steps) on 4 vCPUs (AMD EPYC).", "Our DFT code, r²SCAN+rVV10 single point with band energies (2 atoms, 9×9×9 k-mesh, bands at 132 k-points): 6 s on 4 vCPUs (AMD EPYC).", "Our DFT code, r²SCAN+rVV10 single point with density of states (2 atoms, 13×13×13 k-mesh): 4 s on 4 vCPUs (AMD EPYC).", "Our DFT code, r²SCAN+rVV10+SOC single point with density of states (2 atoms, 13×13×13 k-mesh): 7 s on 16 vCPUs (AMD EPYC).", "Together these used 6.2 vCPU-minutes."]}}